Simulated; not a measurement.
{"formula": "C32H26CoF6N2O6", "space_group": "P-1", "property": "magnetic ground state among collinear orders", "method": {"name": "r²SCAN+rVV10", "program": "dft", "known_error": "On insulators without a U in our tests, it told rightly whether a magnet has a net moment or is an antiferromagnet in 124 of 135, missed measured ordered moments by 0.4 μB on average, and gave an order to 9 of 22 that really have none. Its competing phases and elements may have used any of our builds. Put on one zero, their energies agreed within 0.13 meV per atom in nine of ten, but about one magnetic run in fifty ended in another state."}, "notes": ["The moments are spins alone, and a site's is that within a sphere whose radius is about 0.4 of its atom's shortest bond.", "A label such as O1 counts that element's sites, in the structure's order.", "Without a U, the gap in r²SCAN+rVV10 of a compound with moments on an open d shell can be several times too narrow."], "caution": "Some of these results are doubtful; see the notes after them.", "structure": {"cell": {"a": 7.3, "b": 9.723, "c": 11.567, "alpha": 67.52, "beta": 85.02, "gamma": 70}, "sites": [["N", "2i", 0.2438, 0.832, 0.9566], ["H", "2i", 0.0203, 0.1653, 0.3762], ["H", "2i", 0.0343, 0.1479, 0.5348], ["H", "2i", 0.0636, 0.7735, 0.87], ["H", "2i", 0.1386, 0.6202, 0.3715], ["H", "2i", 0.2061, 0.0038, 0.4826], ["H", "2i", 0.2664, 0.291, 0.032], ["H", "2i", 0.3084, 0.6138, 0.4974], ["H", "2i", 0.3356, 0.602, 0.7893], ["H", "2i", 0.3331, 0.005, 0.6542], ["H", "2i", 0.3201, 0.4294, 0.1639], ["H", "2i", 0.413, 1.012, 0.2104], ["H", "2i", 0.4453, 0.8762, 0.0391], ["H", "2i", 0.4389, 0.4044, 0.3666], ["Co", "1a", 0, 0, 0], ["C", "2i", 0.0396, 0.2758, 0.7939], ["C", "2i", 0.101, 0.7186, 0.2828], ["C", "2i", 0.1208, 0.4129, 0.7447], ["C", "2i", 0.1185, 0.1286, 0.4562], ["C", "2i", 0.1921, 0.8348, 0.2536], ["C", "2i", 0.2148, 0.7556, 0.8887], ["C", "2i", 0.3404, 0.8166, 0.3423], ["C", "2i", 0.367, 0.6613, 0.8434], ["C", "2i", 0.3843, 0.6986, 0.4628], ["C", "2i", 0.3713, 0.2057, 0.4994], ["C", "2i", 0.4109, 0.0886, 0.6201], ["C", "2i", 0.4278, 0.8129, 0.9836], ["C", "2i", 0.4115, 0.2808, 0.0569], ["C", "2i", 0.4457, 0.9212, 0.3034], ["C", "2i", 0.4424, 0.3567, 0.1297], ["C", "2i", 0.4744, 0.3123, 0.4592], ["O", "2i", 0.1091, 0.1772, 0.9018], ["O", "2i", 0.152, 0.957, 0.1535], ["O", "2i", 0.2386, 0.2253, 0.4156], ["F", "2i", 0.0368, 0.5173, 0.8012], ["F", "2i", 0.09, 0.4946, 0.6206], ["F", "2i", 0.3136, 0.3634, 0.77]], "relaxed_in": "r²SCAN+rVV10", "starting_structure": "a measured one from the Crystallography Open Database"}, "values": {"magnetic_order": "ferromagnetic", "kind_of_order_is_decided_in_this_method": false, "net_moment_μB_per_formula_unit": 3.0, "magnetisation_T": 0.049, "site_moments_μB": {"N": 0.03, "Co": 2.57, "O1": 0.04, "O2": 0.04}}, "ground_state": {"method": "r²SCAN+rVV10", "program": "dft", "energy_above_hull_meV_per_atom": 281}, "notes_on_the_results": {"notes": ["Its volume ends 9% smaller than in the measured structure from which it began. The calculation leaves out thermal and zero-point expansion.", "The magnetic order is undecided, since the lowest states are too close to rank with confidence. One of them has opposed spins and no net moment, and the values are for another. The spins lie 7.3 Å or more apart and hardly couple, so they would be paramagnetic at all but the lowest temperatures.", "This is the lowest state found from nine collinear starts. With the full k-points, and relaxed only where that promised a gain, the best other state, in which the share of Co–Co pairs that are opposed is all at 7.30 Å, none at 9.72 Å and all at 11.57 Å, lies within 0.1 meV per Co of it.", "Other spin states of Co were relaxed from the one that is given, of a net 3 μB per Co, with any net moment held. They kept its symmetry, so another distortion could lower them. The state of 1 μB lies 10 meV per Co higher."]}}